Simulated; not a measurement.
{"formula": "Na3AsS3", "space_group": "P2_13", "property": "band gap under pressure", "method": {"name": "r²SCAN, from cells of slightly less and more volume with the shape and atoms relaxed, at 0 K", "program": "dft", "known_error": "In our tests of r²SCAN on nine mostly stiff crystals without moments, the gap's dE/d ln V was on average 1.0 eV from the measured one and its dE/dP 7 meV per GPa, though a soft crystal's error per GPa can be many times that."}, "notes": ["The remaining notes are on the crystal's structure and ground state.", "The gap in r²SCAN is typically 20 to 30% too narrow, by our tests."], "caution": "Some of these results are doubtful; see the notes after them.", "values": {"gap_slope_with_pressure_meV_per_GPa": 1.2, "gap_slope_with_log_volume_eV": -0.03, "least_direct_gap_slope_with_log_volume_eV": 0.16, "hydrostatic_bulk_modulus_GPa": 25.2}, "structure": {"cell": {"a": 8.533}, "sites": [["Na", "4a", 0.0814, 0.0814, 0.0814], ["Na", "4a", 0.3115, 0.3115, 0.3115], ["Na", "4a", 0.8183, 0.8183, 0.8183], ["As", "4a", 0.5278, 0.5278, 0.5278], ["S", "12b", 0.0016, 0.2245, 0.3948]], "relaxed_in": "r²SCAN", "starting_structure": "a measured one from the Crystallography Open Database"}, "ground_state": {"method": "r²SCAN", "program": "dft", "energy_above_hull_meV_per_atom": 0, "band_gap_eV": 2.89, "magnetic_order": "none"}, "notes_on_the_results": {"notes": ["With 2% less and more volume (steps of 0.02 in ln V), and the shape and atoms relaxed, the pressure changes by +0.53 and −0.48 GPa, which is a bulk modulus of 25.2 GPa.", "The r²SCAN gap changes by 0 meV when squeezed and by −2 meV when stretched, so dE/d ln V is −0.03 eV and dE/dP is 1.2 meV per GPa. The two sides differ, so that slope is rough.", "The least direct gap changes by −3 meV when squeezed and by +3 meV when stretched, so its dE/d ln V is 0.16 eV and its dE/dP is −6.3 meV per GPa.", "A slope of under 1 eV in the volume is within the method's error, so even its sign is unsure.", "The remaining notes are on the crystal's structure and ground state.", "Learned potentials relaxed some other structures of this formula and put them higher, and DFT didn't calculate them, so one may still be lower."]}, "run_times": {"this_property": ["r²SCAN relaxation in a fixed cell, 3 runs (28 atoms, 54 k-points, 5 steps): 27 to 32 s each on 16 vCPUs, summing to 91 s.", "r²SCAN single point with band energies, 2 runs (28 atoms, 3×3×3 k-mesh, bands at 9 k-points): 26 to 28 s each on 4 vCPUs (AMD EPYC).", "r²SCAN single point with band energies (28 atoms, 3×3×3 k-mesh, bands at 9 k-points): 10 s on 16 vCPUs (AMD EPYC).", "Together these used 31 vCPU-minutes."]}}